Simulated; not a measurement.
{"fragment": "CHCC", "formula": "C3H", "face": "tetragonal MoSi₂(110)", "about": "Part of a network of reactions for the thermal atomic layer deposition of MoSi2 on itself. The slab was cut from the crystal at rev-vdW-DF2's lattice (a = 3.215, c = 7.867 Å), and is 6.8 Å thick, with its lowest 50% of atoms held and Mo and Si outermost. In rev-vdW-DF2 its surface energy is 8% above that of the lowest face that was tried, (112), at chemical potentials midway between those of the film's equilibria with its two neighbouring solids. In rev-vdW-DF2's tests of this slab with Cl, CO and an adatom, a finer k-mesh than the energies' moved an energy of adsorption by up to 0.005 eV (0.2%), a wider cell (where the site was the same) by 0.007 eV (0.3%), and more held layers by 0.04 eV (2.1%), where the percentages are of those energies' mean size. The film is taken to be this form of the crystal, though it may grow in another, or be amorphous.", "method": "Plane-wave PAW DFT. rev-vdW-DF2 made the structures and vibrations, from starts that learned potentials proposed, and r²SCAN+rVV10, optB88-vdW and RPBE are single points on those structures. optB88-vdW is close kin to rev-vdW-DF2, so their agreement shows little, and RPBE has no dispersion, so it binds large fragments too weakly. A star marks what is adsorbed. Each fragment is alone in its cell on a clean face, where a film that grows is crowded and rough. Energies are electronic, with no zero-point energy unless they say so. The slab is Mo28Si56, with its lowest 42 atoms held, in a cell of 1.25 nm² by 22.5 Å, with a dipole correction. Its k-mesh is 2×2 shifted for structures and 3×3 for energies, which are extrapolated from a Gaussian smearing of 0.2 eV. Each energy had a search for lower electronic states. rev-vdW-DF2's also tested for a magnet, and the other methods have spin only where it found one. Free molecules and solids were relaxed in rev-vdW-DF2 too, in cells and meshes of their own, and each method has one cutoff for them and the slab. Atoms count as bonded within 1.22 times the sum of their covalent radii plus 0.1 Å, and hollows of different stacking aren't told apart. Wavenumbers are with the slab held still, so by the reduced mass the stretch of a bond to one of its atoms is too low, by up to about half where that atom is much the lighter.", "search": "The learned potential PET-MAD relaxed 112 starts, which were made by docking it at random sites. It then tried 64 changes to the lowest. Another learned potential relaxed 144 more starts. DFT relaxed 5 of the proposed structures.", "known_errors": ["Against 9 binding energies of H, O and small molecules on Ru, Rh and Ir, derived from measurements, the mean absolute error was 0.33 eV (29% of the mean size) in rev-vdW-DF2, 0.49 (43%) in r²SCAN+rVV10, 0.33 (29%) in optB88-vdW and 0.29 (25%) in RPBE. In rev-vdW-DF2, all of them were too strong. RPBE's error is mostly that of NH₃ and two alkanes, which it binds too weakly or not at all. In rev-vdW-DF2, 7 differences between them of over 0.2 eV (0.61 on average) were 25% off, and 100% had the right sign. So rev-vdW-DF2 missed our pass mark (0.2 eV and 25%, with differences under 50% off and 85% right in sign). Trends between faces are barely tested. No measured case had a halogen, a precursor or a large ligand, or was on Mo or a compound.", "A random 75 early fragments were searched again, about three times as hard and from another seed. In rev-vdW-DF2 that found a state over 0.1 eV lower (3% of a mean formation energy) in 6 of them, by at most 0.8 eV. The larger ones among them had had about 50 to 65 starts on PET-MAD, where later ones have 112."], "first_starts_that_became_something_else_on_PET-MAD": {"cyclo[CCCH]*": 2, "CCHC*": 1}, "formation_energy_eV": {"reaction": "3 CH4(g) → CHCC* + 5.5 H2(g)", "rev-vdW-DF2": 4.33, "r²SCAN+rVV10": 4.74, "optB88-vdW": 4.31, "RPBE": 5.3, "range": "0.99 eV, 21% of their mean size (0.43 eV without RPBE)", "signs": "agree"}, "in_rev-vdW-DF2": {"bonded": "C to 2 Mo and 2 Si; C to 1 Mo (×2)", "bonds_to_the_slab_Å": {"C1–Si(s)": [1.88, 1.89], "C1–Mo(s)": [2.42, 2.5], "C2–Mo(s)": [2.31], "C3–Mo(s)": [2.31]}, "own_bonds_Å": {"C1–C2": 1.39, "C2–C3": 1.27, "C3–H4": 1.08}, "bader_charge_e": -1.79, "bader_charges_e": {"C1": -1.44, "C2": -0.32, "C3": -0.16, "H4": 0.13}, "work_function_eV": {"clean": 4.45, "with_it": 4.37}, "d_band_centre_of_the_bonded_atoms_when_clean_eV": -0.11, "largest_move_of_a_slab_atom_Å": 0.31, "wavenumbers_cm-1": "116 194 285 378 426 546 596 655 753 1116 1812 3227", "poses_and_their_eV_above_it_on_the_structures_mesh": [["C to 1 Mo and 2 Si; C to 1 Mo (×2)", -0.01], ["C to 2 Mo and 2 Si; C to 1 Mo (×2)", 0.0], ["C to 1 Mo and 2 Si; C to 1 Mo; C to 1 Mo and 1 Si", 0.22], ["C to 2 Mo and 2 Si; C to 1 Mo; C to 1 Mo and 1 Si", 0.23]], "structure_Å": "C1 0.00 0.00 0.96; C2 0.92 0.33 1.94; C3 2.06 0.75 2.31; H4 2.70 0.95 3.16; Si(s) -0.58 1.49 -0.04; Si(s) 0.35 -1.54 -0.06; Mo(s) 2.08 0.77 0.00; Mo(s) -2.16 -0.76 -0.06"}, "run_times": ["a search for a fragment's poses with the learned potential PET-MAD (88 atoms): 474 s on 16 vCPUs (AMD EPYC).", "relaxations with a learned potential, and not DFT (88 atoms): 14 s on one shared H100.", "rev-vdW-DF2 relaxation of a slab, 6 runs (84 to 88 atoms): 23 to 570 s each on 16 vCPUs (AMD EPYC, Intel Xeon).", "rev-vdW-DF2 single point on a slab, with a search for lower electronic states, 4 runs (84 to 88 atoms): 35 to 1,149 s each on 16 vCPUs (AMD EPYC, Intel Xeon).", "r²SCAN+rVV10 single point on a slab, with a search for lower electronic states, 2 runs (84 to 88 atoms): 202 to 251 s each on 16 vCPUs (Intel Xeon).", "optB88-vdW single point on a slab, with a search for lower electronic states, 2 runs (84 to 88 atoms): 58 to 63 s each on 16 vCPUs (AMD EPYC, Intel Xeon).", "RPBE single point on a slab, with a search for lower electronic states, 2 runs (84 to 88 atoms): 97 to 101 s each on 16 vCPUs (Intel Xeon).", "rev-vdW-DF2 force constants of an adsorbate by finite differences in the DFT code (88 atoms): 664 s on 16 vCPUs (Intel Xeon)."]}